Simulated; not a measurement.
{"material": "amorphous SiO₂/largely crystalline HfO₂ with an oxide layer of 75% Ga and 25% Sc", "family": "dipole layers between amorphous silica and largely crystalline hafnia", "design": {"dopant": "Sc", "codopant": "Ga", "share": 75}, "added_cations_1e14_per_cm2": {"Ga": 5.44, "Sc": 1.81}, "method": "Learned potentials made this structure. NEP89 quenched the two films, and PET-MAD relaxed them, and then, with every mass set to 25 u, melted the middle of the stack at 5000 K, held it at 3200 K for 4.5 ps, cooled it to 1400 K in 9 ps and then to 100 K, and relaxed it. r²SCAN at 500 eV (PAW, Γ point, dipole correction) then relaxed it for up to 12 steps, towards 0.12 eV/Å. Atoms tagged 0 stayed where the potentials put them, and those tagged 2 moved as one body. The undoped stacks' and crystalline oxides' values were calculated beforehand in the DFT code, with the same PAW files. A threshold shift is the vacuum step of a blank, which is the same stack with a layer of HfO₂, less this stack's.", "check_against_measurements": "This method missed its check: for six elements, differences between mean shifts were 0.32 V off, where 0.25 was allowed and predicting no change gives 0.44. That supports a large change's direction, and not its size. The other quantities are unchecked. No measured shift was compared for Ga. Measured with Sc alone, in other stacks: −0.05 V for a whole film of its oxide, with fixed charge taken out (Adachi et al., ECS Transactions 11(4), 157, 2007).", "limits": "There is no silicon channel, gate metal or fixed charge, and the layer was put at the interface by hand. The potentials have no explicit long-range electrostatics. PET-MAD's energies favour large dipoles more than r²SCAN's do, so it probably exaggerates differences between layers. The slab's free faces can set its gap. The melt's height is fixed by an assumed volume for each oxide, which the added thickness mostly repeats.", "note": "This is one small glass. Its step scatters from glass to glass by 0.6 to 1.2 V, depending on the layer, so only the mean of many is a prediction. A state's shares are as the DFT code divides it among the atoms, and another division would give other shares.", "zero_of_the_shifts": "The blank only adds HfO₂ to HfO₂, which should shift nothing, yet its vacuum step lies 0.26 ± 0.05 V from that of the stack with no layer, for an unknown cause. So the zero of these shifts is unsure by about that much, and those from the blank were mostly more negative than the measured ones.", "threshold_shift_of_all_cells_V": {"mean": 0.043, "standard_error": 0.068, "cells": 127, "mean_from_the_stack_with_no_layer": 0.308}, "r2SCAN": {"vacuum_step_hafnia_less_silica_eV": -2.188, "slab_gap_eV": 3.782, "highest_filled_state_shares": {"Si": 0.02, "O": 0.95, "Hf": 0.0, "Ga": 0.02, "Sc": 0.0}, "lowest_empty_state_shares": {"Si": 0.03, "O": 0.48, "Hf": 0.14, "Ga": 0.26, "Sc": 0.08}, "threshold_shift_V": 0.404, "largest_force_left_eV_per_angstrom": 0.099, "dopants": {"Ga": {"effective_coordination_number": 3.96, "oxygen_bond_angstrom": 1.865, "share_of_its_oxygens_on_Si": 0.55, "share_of_its_oxygens_on_Hf": 0.45}, "Sc": {"effective_coordination_number": 6.12, "oxygen_bond_angstrom": 2.178, "share_of_its_oxygens_on_Si": 0.33, "share_of_its_oxygens_on_Hf": 0.75}}, "Si_O_Si_bridges": 40, "oxygens_on_one_Si": 16, "O_O_bonds": 0}, "structure_from_the_learned_potentials": {"cell_angstrom": [10.5, 10.5, 28.0], "elements": "Si Si Si O O Si O Si O O O O O Si O Si O Si O O O Si O O Si O O O O O Si Si Si O Si Si O Si O O O O Si O Si O O O O O Si Si O O O Si Si O O O Si O O Si O O O O O O O O O O Hf O Hf Hf Hf O O Hf O O O O O O Hf Hf O Hf Hf O O Hf Hf O O Hf Hf Hf O O O Hf O Hf O Hf Hf O O O O O Hf O O Hf O O O O O O O O O O Hf O O O O O Hf O O Hf O O O Hf Ga O Ga Sc O O O Sc Ga Ga O O O Ga O Ga O O O O", "tags": "01111111100001010101110111110010001100111110011111000000000100001001011121112222112112211221212212122121211122121112112211112121121122212122222111111111111111111111", "positions_angstrom": [[6.223, 4.49, 6.383], [6.253, 4.486, 9.466], [8.28, 2.434, 10.503], [5.854, 10.197, 14.333], [7.886, 4.733, 12.99], [1.055, 5.24, 11.087], [0.828, 4.795, 9.522], [2.449, 2.125, 15.611], [0.841, 7.927, 14.228], [4.187, 0.811, 5.732], [7.568, 8.087, 5.834], [6.368, 3.982, 7.911], [7.666, 4.291, 5.635], [3.808, 7.838, 11.666], [9.73, 7.758, 7.315], [4.407, 10.0, 13.567], [4.166, 2.169, 7.926], [7.869, 6.045, 13.891], [9.373, 4.705, 7.569], [8.638, 2.367, 12.08], [3.58, 0.68, 12.819], [3.246, 1.146, 11.275], [4.89, 8.663, 6.187], [9.735, 0.628, 17.569], [8.188, 3.169, 13.385], [6.855, 5.981, 9.832], [9.016, 7.104, 13.462], [6.707, 8.985, 10.353], [3.679, 10.112, 8.026], [10.27, 10.38, 7.043], [7.242, 10.193, 9.324], [9.988, 9.17, 8.057], [6.169, 7.696, 6.643], [6.127, 0.39, 8.208], [6.217, 7.498, 9.817], [3.845, 4.185, 11.237], [9.416, 6.224, 5.286], [9.2, 7.764, 5.78], [9.474, 3.014, 9.604], [0.483, 4.286, 12.253], [1.984, 0.397, 10.57], [0.388, 6.667, 11.238], [1.353, 9.388, 10.327], [8.571, 9.499, 8.734], [10.389, 3.931, 8.582], [4.809, 7.188, 10.577], [7.793, 0.942, 10.166], [7.026, 3.426, 10.374], [2.536, 8.388, 10.866], [8.223, 5.712, 15.445], [9.216, 4.729, 5.939], [3.746, 9.859, 6.406], [6.428, 7.874, 8.266], [5.076, 3.48, 5.777], [2.205, 9.547, 5.865], [0.645, 10.102, 5.71], [0.906, 2.618, 6.04], [0.977, 9.071, 8.677], [0.717, 1.18, 5.238], [4.697, 4.364, 9.876], [3.995, 2.358, 6.306], [5.842, 6.102, 6.345], [2.51, 2.918, 5.914], [4.596, 0.791, 8.689], [3.093, 2.742, 11.285], [0.59, 2.769, 7.66], [10.373, 3.712, 5.363], [0.112, 9.284, 11.376], [10.183, 8.895, 5.014], [9.569, 3.11, 14.361], [4.712, 8.999, 12.343], [4.13, 5.726, 15.41], [9.714, 4.762, 21.163], [4.464, 6.164, 19.231], [7.952, 4.867, 17.506], [9.752, 6.038, 17.395], [0.965, 0.628, 21.456], [6.214, 8.536, 22.553], [2.71, 3.289, 22.556], [6.214, 10.01, 21.164], [4.537, 1.023, 19.426], [9.647, 2.19, 18.918], [6.214, 2.037, 20.971], [0.949, 0.881, 19.345], [6.221, 6.009, 17.416], [4.462, 1.993, 22.928], [0.964, 1.998, 22.929], [4.408, 8.684, 18.629], [6.184, 2.107, 18.827], [9.714, 3.291, 22.556], [2.715, 10.012, 21.17], [9.728, 7.459, 18.885], [6.211, 3.288, 22.555], [0.922, 6.101, 19.263], [0.964, 7.246, 22.929], [9.717, 8.54, 22.558], [4.262, 9.947, 16.714], [2.714, 2.04, 20.97], [3.662, 9.151, 14.805], [4.464, 0.626, 21.455], [4.462, 5.874, 21.449], [8.103, 9.879, 17.069], [6.217, 7.286, 20.966], [0.98, 3.362, 18.977], [7.96, 1.993, 22.927], [1.003, 10.051, 17.716], [1.015, 8.644, 19.162], [2.794, 2.134, 18.891], [7.965, 7.243, 22.922], [0.963, 5.879, 21.453], [6.11, 7.554, 18.761], [0.96, 4.44, 22.982], [7.931, 3.427, 18.936], [9.718, 3.391, 17.087], [3.83, 1.254, 15.575], [4.462, 4.434, 22.977], [0.946, 4.774, 17.532], [9.986, 8.648, 17.12], [9.72, 2.042, 20.972], [2.715, 8.538, 22.556], [2.549, 3.205, 16.92], [3.456, 6.972, 13.054], [7.893, 8.622, 18.702], [7.885, 0.924, 19.292], [7.962, 4.435, 22.978], [6.004, 8.679, 16.688], [9.716, 10.012, 21.169], [2.676, 5.889, 17.462], [6.019, 0.758, 17.151], [6.213, 4.76, 21.164], [2.722, 7.46, 18.814], [2.434, 8.521, 16.912], [4.465, 7.241, 22.922], [2.713, 7.289, 20.969], [9.724, 7.292, 20.97], [4.44, 3.432, 18.743], [7.963, 5.874, 21.451], [8.258, 8.718, 15.41], [2.711, 4.762, 21.167], [7.964, 0.624, 21.456], [4.466, 9.683, 22.98], [7.962, 9.684, 22.981], [0.966, 9.688, 22.986], [4.508, 4.918, 17.361], [6.529, 8.518, 14.867], [4.807, 4.412, 12.526], [0.724, 4.129, 14.017], [9.82, 7.201, 15.487], [6.384, 6.843, 13.891], [0.841, 5.446, 15.377], [4.517, 0.828, 10.29], [2.558, 7.332, 15.052], [9.805, 1.935, 15.826], [6.503, 1.912, 15.683], [2.678, 5.301, 11.195], [6.307, 3.442, 16.891], [8.183, 1.051, 15.774], [4.737, 5.728, 13.702], [6.836, 2.68, 14.102], [0.012, 7.855, 12.512], [1.057, 1.201, 15.896], [2.819, 0.45, 17.745], [8.014, 6.12, 19.251], [2.121, 3.011, 14.326]]}, "structure_after_r2SCAN": {"cell_angstrom": [10.5, 10.5, 28.0], "elements": "Si Si Si O O Si O Si O O O O O Si O Si O Si O O O Si O O Si O O O O O Si Si Si O Si Si O Si O O O O Si O Si O O O O O Si Si O O O Si Si O O O Si O O Si O O O O O O O O O O Hf O Hf Hf Hf O O Hf O O O O O O Hf Hf O Hf Hf O O Hf Hf O O Hf Hf Hf O O O Hf O Hf O Hf Hf O O O O O Hf O O Hf O O O O O O O O O O Hf O O O O O Hf O O Hf O O O Hf Ga O Ga Sc O O O Sc Ga Ga O O O Ga O Ga O O O O", "tags": "01111111100001010101110111110010001100111110011111000000000100001001011121112222112112211221212212122121211122121112112211112121121122212122222111111111111111111111", "positions_angstrom": [[6.223, 4.49, 6.383], [6.224, 4.551, 9.433], [8.232, 2.494, 10.466], [5.734, 10.58, 14.154], [7.87, 5.074, 12.688], [1.009, 5.516, 10.894], [0.834, 4.895, 9.403], [2.407, 2.55, 15.334], [0.782, 8.239, 14.007], [4.187, 0.811, 5.732], [7.568, 8.087, 5.834], [6.368, 3.982, 7.911], [7.666, 4.291, 5.635], [3.8, 8.1, 11.567], [9.73, 7.758, 7.315], [4.302, 10.31, 13.381], [4.166, 2.169, 7.926], [7.806, 6.381, 13.598], [9.373, 4.705, 7.569], [8.572, 2.519, 12.047], [3.38, 0.913, 12.657], [3.145, 1.383, 11.102], [4.89, 8.663, 6.187], [9.643, 1.064, 17.25], [8.121, 3.532, 13.189], [6.836, 6.026, 9.871], [8.939, 7.452, 13.182], [6.729, 9.023, 10.354], [3.679, 10.112, 8.026], [10.27, 10.38, 7.043], [7.257, 10.224, 9.313], [9.988, 9.17, 8.057], [6.169, 7.696, 6.643], [6.127, 0.39, 8.208], [6.218, 7.549, 9.813], [3.765, 4.413, 11.084], [9.416, 6.224, 5.286], [9.2, 7.764, 5.78], [9.464, 3.068, 9.62], [0.349, 4.636, 12.065], [1.918, 0.656, 10.333], [0.369, 6.968, 10.967], [1.339, 9.616, 10.218], [8.571, 9.499, 8.734], [10.389, 3.931, 8.582], [4.78, 7.333, 10.546], [7.801, 0.985, 10.145], [6.945, 3.451, 10.34], [2.543, 8.686, 10.802], [8.145, 6.072, 15.158], [9.216, 4.729, 5.939], [3.746, 9.859, 6.406], [6.428, 7.874, 8.266], [5.076, 3.48, 5.777], [2.205, 9.547, 5.865], [0.645, 10.102, 5.71], [0.906, 2.618, 6.04], [0.977, 9.071, 8.677], [0.717, 1.18, 5.238], [4.642, 4.54, 9.739], [3.995, 2.358, 6.306], [5.842, 6.102, 6.345], [2.51, 2.918, 5.914], [4.596, 0.791, 8.689], [3.009, 2.976, 11.098], [0.59, 2.769, 7.66], [10.373, 3.712, 5.363], [0.094, 9.599, 11.256], [10.183, 8.895, 5.014], [9.492, 3.551, 14.17], [4.711, 9.269, 12.225], [4.098, 6.025, 15.185], [9.626, 5.255, 20.846], [4.373, 6.63, 18.927], [7.878, 5.295, 17.219], [9.661, 6.486, 17.098], [0.877, 1.12, 21.138], [6.126, 9.028, 22.235], [2.622, 3.782, 22.238], [6.126, 10.502, 20.846], [4.462, 1.462, 19.103], [9.568, 2.637, 18.606], [6.125, 2.53, 20.653], [0.855, 1.344, 19.023], [6.151, 6.406, 17.136], [4.374, 2.485, 22.611], [0.876, 2.49, 22.611], [4.325, 9.132, 18.324], [6.108, 2.544, 18.52], [9.625, 3.784, 22.238], [2.627, 10.505, 20.852], [9.634, 7.932, 18.569], [6.122, 3.78, 22.237], [0.839, 6.573, 18.949], [0.876, 7.738, 22.611], [9.629, 9.033, 22.24], [4.208, 10.354, 16.459], [2.626, 2.532, 20.652], [3.567, 9.484, 14.617], [4.375, 1.118, 21.137], [4.373, 6.367, 21.131], [8.011, 10.304, 16.723], [6.129, 7.778, 20.649], [0.909, 3.82, 18.691], [7.871, 2.485, 22.609], [0.92, 10.486, 17.405], [0.904, 9.115, 18.88], [2.709, 2.567, 18.575], [7.876, 7.735, 22.604], [0.875, 6.372, 21.135], [6.036, 7.991, 18.43], [0.872, 4.932, 22.664], [7.861, 3.886, 18.659], [9.648, 3.821, 16.811], [3.797, 1.688, 15.328], [4.374, 4.926, 22.659], [0.864, 5.221, 17.251], [9.898, 9.09, 16.794], [9.632, 2.534, 20.654], [2.626, 9.031, 22.238], [2.484, 3.627, 16.644], [3.395, 7.254, 12.935], [7.806, 9.085, 18.379], [7.812, 1.389, 18.989], [7.874, 4.928, 22.66], [5.919, 9.022, 16.395], [9.628, 10.505, 20.851], [2.594, 6.348, 17.146], [5.98, 1.116, 16.88], [6.125, 5.252, 20.846], [2.621, 7.92, 18.505], [2.303, 8.932, 16.657], [4.377, 7.733, 22.604], [2.624, 7.782, 20.651], [9.636, 7.784, 20.652], [4.346, 3.867, 18.49], [7.874, 6.367, 21.133], [8.154, 9.103, 15.091], [2.622, 5.254, 20.849], [7.875, 1.117, 21.138], [4.378, 10.175, 22.662], [7.874, 10.177, 22.663], [0.878, 10.18, 22.668], [4.429, 5.335, 17.112], [6.43, 8.858, 14.564], [4.728, 4.64, 12.367], [0.655, 4.508, 13.804], [9.72, 7.619, 15.207], [6.314, 7.16, 13.612], [0.798, 5.828, 15.14], [4.487, 0.942, 10.278], [2.478, 7.621, 14.88], [9.732, 2.33, 15.565], [6.382, 2.3, 15.412], [2.625, 5.556, 11.072], [6.215, 3.816, 16.652], [8.093, 1.468, 15.452], [4.688, 5.996, 13.486], [6.726, 3.186, 13.909], [-0.024, 8.12, 12.284], [1.006, 1.64, 15.62], [2.739, 0.86, 17.457], [7.93, 6.595, 18.947], [2.1, 3.443, 14.051]]}, "run_times": ["melt and quench of 2 cells with the learned potential PET-MAD, 64 runs (164 atoms): 2,055 to 5,384 s each on 4 vCPUs (AMD EPYC, Intel Xeon).", "r²SCAN relaxation, 128 runs (164 atoms): 103 to 858 s each on 16 vCPUs (AMD EPYC, Intel Xeon).", "HSE06 single point, 4 runs (164 atoms): 388 to 704 s each on 16 vCPUs (AMD EPYC, Intel Xeon)."]}